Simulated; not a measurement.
{"formula": "Hf2N2Te", "space_group": "Immm", "property": "lattice thermal conductivity", "of": {"temperature_K": 300}, "method": {"name": "harmonic phonons by finite displacements in r²SCAN", "program": "Our DFT code for the forces and phonopy 4.13 for the interpolation, with our own scripts for the force constants and sums", "known_error": "In our tests of r²SCAN, 11 of 136 crystals with a measured structure had an imaginary mode, and in 7 crystals whose lowest mode was at 20i to 73i cm⁻¹, VASP's lay within 9 cm⁻¹ of it."}, "notes": ["Wavevectors q are in the reciprocal axes of the conventional cell.", "The values leave out spin–orbit coupling."], "caution": "The crystal's structure or ground state is in some doubt; see the notes after the results.", "structure": {"cell": {"a": 3.692, "b": 4.112, "c": 12.599}, "sites": [["Hf", "4i", 0, 0, 0.1839], ["N", "4j", 0.5, 0, 0.27], ["Te", "2b", 0, 0.5, 0.5]], "relaxed_in": "r²SCAN", "starting_structure": "a calculated one from the Alexandria database"}, "values": {"conductivity_W_per_m_K": null}, "ground_state": {"method": "r²SCAN", "program": "our DFT code", "energy_above_hull_meV_per_atom": 0, "magnetic_order": "none"}, "notes_on_the_results": {"notes": ["No conductivity was calculated, since the Boltzmann equation needs every phonon to be real.", "There are imaginary modes at 2 of the 12 wavevectors that were calculated. The lowest calculated mode is 30i cm⁻¹ at q = (1/2, 0, 1/2). It has 100% of its kinetic energy on Te, and moves the atoms mostly along b. Te moves furthest. So the crystal would distort at 0 K, unless zero-point motion prevents it. Heat can make such a structure stable, which harmonic phonons can't show.", "The remaining notes are on the crystal's structure and ground state.", "Without spin–orbit coupling, a narrow gap in r²SCAN of a compound of Sb, Te, Hg or Tl can be too wide as well as too narrow."]}, "run_times": {"this_property": ["Our DFT code, r²SCAN single point, 27 runs: from 14 s (5 atoms, 256 k-points) to 75 s (10 atoms, 128 k-points) on 4 vCPUs, summing to 18 min.", "Our DFT code, r²SCAN single point, 27 runs (20 atoms, 64 k-points): 14 to 64 s each on 16 vCPUs, summing to 14 min.", "Our DFT code, r²SCAN DFPT permittivity and Born charges with their ground state (5 atoms, 240 k-points, 960-point k-mesh for the density and further k-points of its own for the field's response): 74 s on 16 vCPUs (Intel Xeon).", "phonopy, phonon spectrum and thermal properties from given force constants (5 atoms): 3 s on 4 vCPUs (AMD EPYC).", "phonopy, phonon density of states from given force constants (5 atoms): 2 s on 4 vCPUs (AMD EPYC).", "Together these used 5.2 vCPU-hours."]}}